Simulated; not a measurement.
{"formula": "Ag2GeO3", "space_group": "P2_12_12_1", "property": "point defect", "of": {"defect": "V on Ge's site"}, "method": {"name": "HSE06 supercell at one k-point, with the atoms held where r²SCAN left them after a search in PBEsol, and corrected for its size", "program": "VASP 6.6.1, with our DFT code for the band gap and the permittivities, and pydefect 0.10.1 for the correction", "known_error": "Twelve levels of V to Ni in five semiconductors, none an oxide or halide, lay 0.2 eV too near the valence band on average and up to 0.75."}, "notes": ["Where V has a partly filled d or f shell, its levels are less sure, since its structures and spins are r²SCAN's, and a hybrid too can misplace such a shell.", "Only the nearest neighbours are listed, so longer bonds may be left out.", "A shallow level's depth isn't the hybrid's own, since the model takes its mass and permittivity from the study in r²SCAN.", "The remaining notes are on the crystal's structure and ground state.", "r²SCAN puts Cu's and Ag's filled d levels too high, so such a compound's gap is typically 0.8 to 1.5 eV too narrow, and can close."], "caution": "Some of these results are doubtful; see the notes after them.", "structure": {"cell": {"a": 4.655, "b": 6.985, "c": 10.569}, "sites": [["Ag", "4a", 0.0174, 0.1039, 0.2729], ["Ag", "4a", 0.0905, 0.1292, 0.6245], ["Ge", "4a", 0.019, 0.6319, 0.5646], ["O", "4a", 0.1516, 0.9154, 0.959], ["O", "4a", 0.1945, 0.6436, 0.7107], ["O", "4a", 0.2279, 0.3282, 0.9404]], "relaxed_in": "r²SCAN", "starting_structure": "a calculated one from the Materials Project"}, "values": {"host_band_gap_eV": 1.31, "stable_charges": [1, 0], "transition_levels": [{"charges": "+1/0", "above_valence_band_eV": 1.23, "below_conduction_band_eV": 0.09, "kind": "shallow donor"}]}, "ground_state": {"method": "r²SCAN", "program": "our DFT code", "energy_above_hull_meV_per_atom": 15, "magnetic_order": "none"}, "notes_on_the_results": {"notes": ["Charges from +1 to −1 were calculated, in a supercell of 96 atoms whose images lie 11.6 Å apart. There, at one mean-value k-point, away from Γ, VASP relaxed eleven defect structures with PBEsol, and then, with r²SCAN, the best at each charge that the defect held. A relaxation stops, often at its first step in the second functional, once it is predicted to gain under 4 meV more in the first or 8 meV in the second, and that gain is counted. One that runs out of steps may have up to 50 meV left. The size correction (after Kumagai and Oba) uses a static permittivity of 9.2 to 9.7 by axis, from our DFT code's perturbation theory with r²SCAN. That functional gives this crystal a direct gap of only 0.51 eV, so the permittivity is a rough one, from a coarse k-mesh that avoids the points of high symmetry.", "VASP then ran HSE06 on two of the defect's structures and on the perfect cell, with the atoms held. Those are the states that were stable in r²SCAN or might become so, and the hybrid hasn't tested any other charge. The valence-band top is the perfect cell's highest level, moved by r²SCAN's step from its k-point to the true top, and the gap of 1.3 eV is HSE06's by our DFT code.", "As the Fermi level rises through the gap, the defect's charge goes from +1 to 0. (+1/0) is shallow: no deeper state of its electron was found, and a hydrogen-like model with a calculated band mass of 0.55 free-electron masses binds it by roughly 0.085 eV. No negative state was found to be stable in the gap.", "Counting from the valence-band top, the study from r²SCAN's energies, in the same gap, has (+1/0) shallow, about 0.085 eV from the conduction-band bottom by a hydrogen-like model.", "At a charge of +1, it has 4 O at 1.69 to 1.78 Å, where Ge had 4 O at 1.73 to 1.79 Å.", "In HSE06 some of the charge is in a band at a charge of 0, so that state is left out.", "At a charge of +1, HSE06 leaves a force of 0.8 eV/Å, net of any in the perfect cell, on an atom, so that state might gain up to some tenths of an eV by relaxing.", "These further numbers aren't settled. A state at a charge of 0 isn't counted, since some of the charge is in a band. If it is counted, then by HSE06's own states, at +1 and 0, (+1/0) lies 0.26 eV inside the conduction band. The energy of so spread an electron depends on the cell. At its one k-point, the perfect crystal's lowest empty level lies 0.55 eV above the conduction-band bottom, and the electron gains up to 0.10 eV by exchange with itself."]}, "run_times": {"this_property": ["Our DFT code, r²SCAN single point (24 atoms, 36 k-points): 24 s on 4 vCPUs (AMD EPYC).", "Our DFT code, HSE06 single point with band energies (24 atoms, 64 k-points, bands at 1 k-point): 2.7 min on 32 vCPUs (AMD EPYC).", "Our DFT code, r²SCAN single point with band energies (24 atoms, 64 k-points, bands at 4 k-points): 1.7 min on 4 vCPUs (Intel Xeon).", "Our DFT code, r²SCAN DFPT permittivity and Born charges with their ground state (24 atoms, 30 k-points): 5.7 min on 16 vCPUs (AMD EPYC).", "Our DFT code, r²SCAN DFPT Γ-point phonons with their ground state (24 atoms, 30 k-points): 79 min on 16 vCPUs (AMD EPYC).", "pydefect, finite-size charge corrections, 10 runs: 2 s each on 4 vCPUs (AMD EPYC), summing to 20 s.", "Its runs, timed or not, include those on the perfect crystal, and the semilocal search for the defect's structures."]}}